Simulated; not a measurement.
{"formula": "Pr2Ir2O7", "space_group": "Fd-3m", "property": "relaxed structure and formation energy", "method": {"name": "r²SCAN", "program": "our DFT code", "known_error": "On compounds of trivalent lanthanides with 4f in the core in our tests, it missed measured volumes by 1.5% and five formation enthalpies by 0.1 eV per atom on average. Its competing phases and elements may have used any of our builds. Put on one zero, their energies agreed within 0.13 meV per atom in nine of ten, but about one magnetic run in fifty ended in another state."}, "notes": ["A learned potential took the relaxation's first steps, and DFT finished it. No distortion of lower symmetry was looked for, except any that an order of spins or orbitals brings, so the crystal may be unstable against one.", "The hull is built from a list of measured and predicted phases of these elements, in the same method. Most of those were relaxed by a learned potential and then loosely by DFT, which in a few left the potential's cell as it was.", "The states at the Fermi level are averaged over about 0.1 eV.", "A label such as O1 counts that element's sites, in the structure's order.", "The formation energy is relative to double hcp Pr, fcc Ir and O₂ molecules.", "Our list of phases has no other structure of this formula, so none was compared.", "Pr is calculated as trivalent, with its 4f electrons held in the core, so their moment and levels are left out. Its PAW file is pslibrary's, regenerated with an added f projector that was set by agreement with VASP.", "Holding 4f in the core leaves false steps in formation energy from one lanthanide to the next. In our tests against measurement, and relative to La₂O₃, the sesquioxides in plain r²SCAN are bound too weakly by 0.4 eV for each Pr, 0.25 for Nd and 0.1 for Sm, and too strongly by up to 0.1 for Tb to Er and 0.2 for Tm. Gd's and Lu's, with 4f in the valence, are 0.15 and 0.2 too weak on that scale. The steps are smaller in alloys. The energy above the hull mostly cancels these steps. A frozen 4f shell overstates the lanthanides' contraction.", "Without a U, r²SCAN can turn an insulating oxide or halide with moments into a metal.", "The calculation leaves out spin–orbit coupling, which is strong on Ir, and can change or remove the moments, and with them the order and any gap.", "The runs with spin–orbit coupling and without it were VASP's, in r²SCAN, since our DFT code can't add it with our PAW files that hold 4f electrons in the core.", "r²SCAN can give a metal moments that are too large, or that the real one lacks, and can choose the wrong order."], "caution": "Some of these results are doubtful; see the notes after them.", "structure": {"origin_choice": 2, "cell": {"a": 10.446}, "sites": [["Pr", "16c", 0, 0, 0], ["Ir", "16d", 0.5, 0.5, 0.5], ["O", "8a", 0.125, 0.125, 0.125], ["O", "48f", 0.4201, 0.125, 0.125]], "relaxed_in": "r²SCAN", "before_relaxation": {"source": "a calculated one from the Materials Project", "space_group": "Fd-3m", "origin_choice": 2, "cell": {"a": 10.461}, "sites": [["Pr", "16c", 0, 0, 0], ["Ir", "16d", 0.5, 0.5, 0.5], ["O", "8a", 0.125, 0.125, 0.125], ["O", "48f", 0.4189, 0.125, 0.125]]}}, "values": {"formation_energy_eV_per_atom": -2.152, "energy_above_hull_meV_per_atom": 13, "band_gap_eV": 0.0, "states_at_fermi_level_per_eV_per_atom": 0.36, "unenhanced_sommerfeld_coefficient_mJ_per_K2_per_mol_of_atoms": 0.84, "density_g_per_cm3": 9.07, "volume_Å3_per_atom": 12.95, "magnetic_order_without_4f_moments": "antiferromagnetic", "kind_of_order_is_decided_in_this_method": false, "net_moment_without_4f_moments_μB_per_formula_unit": 0.0, "dimensions_of_bonding": 3, "is_polar": false, "nearest_neighbours_Å": {"Ir–O": 2.03, "Pr–O": 2.26}, "neighbours": {"Pr": "8 O (2 at 2.26 and 6 at 2.56 Å, the nearest two 180° apart)", "Ir": "6 O at 2.03 Å [IrO₆ octahedron, angles 83 to 97°]", "O1": "4 Pr at 2.26 Å", "O2": "2 Ir at 2.03 Å (131° apart) and 2 Pr at 2.56 Å"}, "shortest_distances_of_other_pairs_Å": {"Pr–Pr": 3.69, "Pr–Ir": 3.69, "Ir–Ir": 3.69}, "lowest_mixture_of_other_formulas": [{"formula": "Pr5Ir2O12", "space_group": "C2/m", "share_of_atoms": 0.691, "formation_energy_eV_per_atom": -2.722, "structure_is_from": "Alexandria"}, {"formula": "IrO2", "space_group": "P4_2/mnm", "share_of_atoms": 0.3, "formation_energy_eV_per_atom": -0.949, "structure_is_from": "the Materials Project"}, {"formula": "Ir", "share_of_atoms": 0.009}], "energy_above_that_mixture_meV_per_atom": 13}, "measured": ["The measured topological class is that of a semimetal whose bands touch, with a quadratic Fermi node, at 15 K, by angle-resolved photoemission, on a single crystal (Kondo et al., arXiv:1510.07977, 2015).", "Measurements find no magnetic order, down to 0.03 K (quoted by Baker et al., arXiv:1302.6905, 2013). The calculation holds the 4f electrons of Pr in the core, and so leaves out their moments.", "The measured bulk modulus is 181.2 GPa, at room temperature, by x-ray diffraction under pressure, on a powder (Staško et al., arXiv:2403.00477, 2024)."], "notes_on_the_results": {"notes": ["Through its 8 O, Pr shares edges with 6 Pr and 6 Ir. Through its 6 O, Ir shares edges with 6 Pr, and corners with 6 Ir (Ir–O–Ir 131°).", "The relaxed crystal is itself among the listed phases, one from the Materials Project, and the Materials Project or the COD lists a sample in its space group.", "The magnetic order is undecided, since the lowest states are too close to rank with confidence.", "Its bands and formation energy have no values with spin–orbit coupling, since the run with it ended with other moments than the run without, which may or may not be the coupling's doing. Those runs have no gap, with the coupling or without it."]}, "run_times": {"relaxation_and_ground_state": ["The learned potential PET-OMat, first guess at the structure, which DFT may not use (22 atoms): 15 s on 4 vCPUs (AMD EPYC).", "Our DFT code, r²SCAN single point, 5 runs (22 atoms): from 10 s (5×5×5 k-mesh, light settings) to 15 s (128 k-points, spin-polarised, light settings) on 4 vCPUs (AMD EPYC), summing to 65 s.", "Our DFT code, r²SCAN single point, 10 runs (spin-polarised): from 13 s (22 atoms, 5×5×5 k-mesh, light settings) to 79 s (44 atoms, 216 k-points) on 16 vCPUs (AMD EPYC), summing to 4.4 min.", "Our DFT code, r²SCAN relaxation, 2 runs (spin-polarised): 11 s (22 atoms, 5×5×5 k-mesh, 6 steps) and 48 s (44 atoms, 64 k-points, 5 steps) on 16 vCPUs (AMD EPYC).", "Our DFT code, r²SCAN single point (22 atoms, 5×5×5 k-mesh, spin-polarised, light settings): 87 s on 16 vCPUs (AMD EPYC).", "Our DFT code, r²SCAN single point with band energies (44 atoms, 216 k-points, bands at 66 k-points, spin-polarised): 2.9 min on 16 vCPUs (AMD EPYC)."]}}